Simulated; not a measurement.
{"formula": "PaPuN2Se", "space_group": "I4mm", "property": "band gap", "method": {"name": "HSE06, without phonons or spin–orbit coupling", "program": "dft", "known_error": "We have no test on such magnets, and in our tests on four magnetic dioxides of actinides HSE06 missed the measured gap by 0.3 eV on average."}, "notes": ["The least direct gap is taken within one spin.", "HSE06 with spin–orbit coupling isn't set up here for magnets.", "Coordinates of k are in the reciprocal axes of the conventional cell.", "The remaining notes are on the crystal's structure and ground state.", "Few compounds of Pa have been made, so a missing competing phase is likelier than usual.", "A partly filled 5f shell has several states in r²SCAN, and a calculation can end in one that is up to 0.1 eV per atom above the lowest, with another gap and another ranking of the magnetic orders.", "r²SCAN puts the filled 5f levels of plutonium too high and the empty ones too low, so the real gap may be much wider than r²SCAN's.", "The ground state's two gaps alone don't show whether spin–orbit coupling has inverted the bands.", "r²SCAN can choose the wrong magnetic order, or give one to a crystal that really has none."], "caution": "The crystal's structure or ground state is in some doubt; see the notes after the results.", "structure": {"cell": {"a": 3.892, "c": 12.227}, "sites": [["Pa", "2a", 0, 0, 0], ["Pu", "2a", 0, 0, 0.3101], ["N", "4b", 0, 0.5, 0.4168], ["Se", "2a", 0, 0, 0.6566]], "relaxed_in": "r²SCAN", "starting_structure": "a calculated one from the Alexandria database"}, "values": {"band_gap_eV": 1.56, "gap_type": "indirect", "valence_top_at": "Γ", "conduction_bottom_at": "zone-boundary point k = (0, 0, 1)", "least_direct_gap_eV": 1.73, "least_direct_gap_at": "zone-boundary point k = (0, 0, 1)", "band_gap_with_spin_orbit_eV": null}, "ground_state": {"method": "r²SCAN", "program": "dft", "energy_above_hull_meV_per_atom": 0, "band_gap_eV": 0.29, "band_gap_with_spin_orbit_eV": 0.14, "magnetic_order": "ferromagnetic", "kind_of_order_is_decided_in_this_method": false}, "notes_on_the_results": {"notes": ["Both edges belong to the majority spin.", "Spin–orbit coupling, which is left out, splits the 5f bands of protactinium and plutonium, and may change this gap markedly.", "The remaining notes are on the crystal's structure and ground state.", "The ground state's moments on plutonium are the spins alone, without the orbital moments that spin–orbit coupling brings. The real moments on plutonium, and their order, may be quite different, or they may vanish.", "The magnetic order is undecided, since an order that lay near or below parallel spins in rougher runs has no final run on this structure.", "A distortion to a lower symmetry strains the crystal by up to 2.0% and shifts atoms by up to 0.08 Å, which is averaged out in the structure that is given."]}, "run_times": {"this_property": ["HSE06 single point with band energies, 2 runs (5 atoms, 72 k-points, bands at 5 k-points, spin-polarised): 2.3 to 2.8 min each on 16 vCPUs (Intel Xeon).", "PBEsol+U single point, 2 runs (5 atoms, 36 k-points, spin-polarised): 12 to 32 s each on 4 vCPUs.", "PBEsol+U search for the lowest filling of the orbitals (5 atoms, 36 k-points, spin-polarised, light settings): 21 s on 4 vCPUs (AMD EPYC).", "Together these used 86 vCPU-minutes."]}}